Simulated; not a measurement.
{"formula": "Sr2Cu(PO4)2", "space_group": "C2/m", "property": "infrared spectrum", "method": {"name": "r²SCAN, from the harmonic vibrations at Γ and the Born charges, with those charges from Berry phases, and with the electronic permittivity in HSE06", "program": "dft", "known_error": "In our tests of r²SCAN on 200 measured infrared and Raman lines of 41 crystals, half of the frequencies were within 1.6% and nine in ten within 7%, soft ones worst, but no intensity was compared with a measurement; none of those tests was on a magnet."}, "notes": ["In our tests HSE06's electronic permittivity was 5% below the measured one in MnO, and 7 to 25% below PBEsol+U's in four oxides.", "By symmetry, the optical modes are 11Ag + 7Bg, seen in Raman spectra alone; and 7Au + 11Bu, seen in infrared spectra alone.", "The magnetic order has less symmetry than the atoms, and the modes are averaged over its domains, so any splitting that it causes is left out.", "The lines are at their harmonic, transverse frequencies. Stability away from Γ wasn't calculated. Intensities are areas, averaged over directions and for a mole of the formula as it's written. A relative one has the largest as 100, and is null where symmetry forbids the line. Brackets give the direction of the field that is absorbed. Only the main shares of the kinetic energy are given. A line with no motion named may still stretch bonds.", "The remaining notes are on the crystal's structure and ground state.", "r²SCAN can choose the wrong magnetic order, or give one to a crystal that really has none."], "caution": "The crystal's structure or ground state is in some doubt; see the notes after the results.", "structure": {"cell": {"a": 11.535, "b": 5.081, "c": 6.577, "beta": 106.52}, "sites": [["Sr", "4i", 0.3287, 0, 0.2836], ["Cu", "2a", 0, 0, 0], ["P", "4i", 0.3576, 0, 0.7914], ["O", "4i", 0.2288, 0, 0.6403], ["O", "4i", 0.451, 0, 0.6696], ["O", "8j", 0.1301, 0.2547, 0.061]], "relaxed_in": "r²SCAN", "starting_structure": "a calculated one from the Materials Project"}, "values": {"infrared_active_lines": 18, "strongest_line_cm-1": 937, "its_intensity_km_per_mol": 2165, "total_intensity_km_per_mol": 7259, "highest_polar_longitudinal_frequency_cm-1": 1170, "lines": [{"frequency_cm-1": 91, "symmetry": "Bg", "relative_intensity": null, "raman_active": true, "kinetic_energy": "Sr 65%, O 26%"}, {"frequency_cm-1": 99, "symmetry": "Ag", "relative_intensity": null, "raman_active": true, "kinetic_energy": "Sr 80%, O 16%"}, {"frequency_cm-1": 120, "symmetry": "Bg", "relative_intensity": null, "raman_active": true, "kinetic_energy": "O 73%, Sr 24%", "motion": "turns PO₄ groups"}, {"frequency_cm-1": 130, "symmetry": "Au (∥ b)", "relative_intensity": 2, "raman_active": false, "kinetic_energy": "Sr 40%, Cu 29%, O 28%"}, {"frequency_cm-1": 139, "symmetry": "Ag", "relative_intensity": null, "raman_active": true, "kinetic_energy": "Sr 72%, O 16%"}, {"frequency_cm-1": 141, "symmetry": "Bu (⊥ b)", "relative_intensity": 3, "raman_active": false, "kinetic_energy": "Cu 62%, Sr 36%"}, {"frequency_cm-1": 146, "symmetry": "Bu (⊥ b)", "relative_intensity": 3, "raman_active": false, "kinetic_energy": "O 55%, Cu 22%, Sr 20%"}, {"frequency_cm-1": 152, "symmetry": "Au (∥ b)", "relative_intensity": 5, "raman_active": false, "kinetic_energy": "O 74%, Sr 18%", "motion": "turns PO₄ groups"}, {"frequency_cm-1": 171, "symmetry": "Bg", "relative_intensity": null, "raman_active": true, "kinetic_energy": "O 82%", "motion": "turns PO₄ groups"}, {"frequency_cm-1": 186, "symmetry": "Bu (⊥ b)", "relative_intensity": 13, "raman_active": false, "kinetic_energy": "Sr 43%, O 30%, Cu 16%"}, {"frequency_cm-1": 187, "symmetry": "Ag", "relative_intensity": null, "raman_active": true, "kinetic_energy": "O 57%, Sr 26%, P 17%", "motion": "shifts PO₄ groups"}, {"frequency_cm-1": 205, "symmetry": "Au (∥ b)", "relative_intensity": 0, "raman_active": false, "kinetic_energy": "O 97%", "motion": "turns PO₄ groups"}, {"frequency_cm-1": 231, "symmetry": "Bu (⊥ b)", "relative_intensity": 11, "raman_active": false, "kinetic_energy": "O 54%, Sr 19%"}, {"frequency_cm-1": 235, "symmetry": "Ag", "relative_intensity": null, "raman_active": true, "kinetic_energy": "O 62%, P 21%, Sr 17%", "motion": "shifts PO₄ groups"}, {"frequency_cm-1": 243, "symmetry": "Bg", "relative_intensity": null, "raman_active": true, "kinetic_energy": "O 90%", "motion": "turns PO₄ groups"}, {"frequency_cm-1": 294, "symmetry": "Ag", "relative_intensity": null, "raman_active": true, "kinetic_energy": "O 75%, P 20%"}, {"frequency_cm-1": 311, "symmetry": "Au (∥ b)", "relative_intensity": 21, "raman_active": false, "kinetic_energy": "O 53%, Cu 45%"}, {"frequency_cm-1": 335, "symmetry": "Bu (⊥ b)", "relative_intensity": 5, "raman_active": false, "kinetic_energy": "Cu 51%, O 36%"}, {"frequency_cm-1": 419, "symmetry": "Ag", "relative_intensity": null, "raman_active": true, "kinetic_energy": "O 98%", "motion": "bends PO₄ groups"}, {"frequency_cm-1": 436, "symmetry": "Bg", "relative_intensity": null, "raman_active": true, "kinetic_energy": "O 99%", "motion": "bends PO₄ groups"}, {"frequency_cm-1": 462, "symmetry": "Bu (⊥ b)", "relative_intensity": 0, "raman_active": false, "kinetic_energy": "O 98%", "motion": "bends PO₄ groups"}, {"frequency_cm-1": 469, "symmetry": "Au (∥ b)", "relative_intensity": 4, "raman_active": false, "kinetic_energy": "O 96%", "motion": "bends PO₄ groups"}, {"frequency_cm-1": 539, "symmetry": "Bu (⊥ b)", "relative_intensity": 20, "raman_active": false, "kinetic_energy": "O 77%, P 23%", "motion": "bends PO₄ groups"}, {"frequency_cm-1": 552, "symmetry": "Bg", "relative_intensity": null, "raman_active": true, "kinetic_energy": "O 73%, P 27%", "motion": "bends PO₄ groups"}, {"frequency_cm-1": 560, "symmetry": "Au (∥ b)", "relative_intensity": 7, "raman_active": false, "kinetic_energy": "O 64%, P 31%", "motion": "bends PO₄ groups"}, {"frequency_cm-1": 581, "symmetry": "Ag", "relative_intensity": null, "raman_active": true, "kinetic_energy": "O 83%, P 17%", "motion": "bends PO₄ groups"}, {"frequency_cm-1": 619, "symmetry": "Bu (⊥ b)", "relative_intensity": 11, "raman_active": false, "kinetic_energy": "O 73%, P 22%", "motion": "bends PO₄ groups"}, {"frequency_cm-1": 622, "symmetry": "Ag", "relative_intensity": null, "raman_active": true, "kinetic_energy": "O 79%, P 21%", "motion": "bends PO₄ groups"}, {"frequency_cm-1": 937, "symmetry": "Au (∥ b)", "relative_intensity": 100, "raman_active": false, "kinetic_energy": "O 59%, P 41%", "motion": "stretches P–O antisymmetrically"}, {"frequency_cm-1": 938, "symmetry": "Bg", "relative_intensity": null, "raman_active": true, "kinetic_energy": "O 58%, P 42%", "motion": "stretches P–O antisymmetrically"}, {"frequency_cm-1": 948, "symmetry": "Bu (⊥ b)", "relative_intensity": 4, "raman_active": false, "kinetic_energy": "O 98%", "motion": "stretches P–O symmetrically"}, {"frequency_cm-1": 951, "symmetry": "Ag", "relative_intensity": null, "raman_active": true, "kinetic_energy": "O 99%", "motion": "stretches P–O symmetrically"}, {"frequency_cm-1": 1028, "symmetry": "Bu (⊥ b)", "relative_intensity": 64, "raman_active": false, "kinetic_energy": "O 61%, P 39%", "motion": "stretches P–O antisymmetrically"}, {"frequency_cm-1": 1064, "symmetry": "Ag", "relative_intensity": null, "raman_active": true, "kinetic_energy": "O 56%, P 44%", "motion": "stretches P–O antisymmetrically"}, {"frequency_cm-1": 1106, "symmetry": "Bu (⊥ b)", "relative_intensity": 59, "raman_active": false, "kinetic_energy": "O 57%, P 43%", "motion": "stretches P–O antisymmetrically"}, {"frequency_cm-1": 1127, "symmetry": "Ag", "relative_intensity": null, "raman_active": true, "kinetic_energy": "O 59%, P 41%", "motion": "stretches P–O antisymmetrically"}]}, "ground_state": {"method": "r²SCAN", "program": "dft", "energy_above_hull_meV_per_atom": 0, "magnetic_order": "antiferromagnetic"}, "notes_on_the_results": {"notes": ["The Born charges, as means over directions and each element's atoms, are 2.47 for Sr, 1.81 for Cu, 3.31 for P and −1.67 for O.", "The remaining notes are on the crystal's structure and ground state.", "Without a U, the gap in r²SCAN of a compound with moments on an open d shell can be several times too narrow."]}, "run_times": {"this_property": ["r²SCAN finite-difference Γ-point phonons with their ground state (26 atoms, 48 k-points, spin-polarised): 65 min on 16 vCPUs (AMD EPYC).", "r²SCAN single point with Berry-phase polarisation, 40 runs (26 atoms, 75 k-points, spin-polarised): 99 s to 3.4 min each on 16 vCPUs (AMD EPYC), summing to 1.8 h.", "HSE06 single point (26 atoms, 18 k-points, spin-polarised): 40 s on 16 vCPUs (AMD EPYC).", "HSE06 DFPT permittivity and Born charges with their ground state (26 atoms, 18 k-points, spin-polarised): 16 min on 32 vCPUs (AMD EPYC).", "Together these used 55 vCPU-hours."]}}